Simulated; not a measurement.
{"series": "Crystals in P4/nmm with 2 Cu, 2 Y and 2+2 X in the primitive cell: Hall coefficients", "what_changes": "the element X, and at times its site or the structure's type", "about": "These values are gathered from the members' own records, and the series may have further members that aren't given here. A pair of members is compared in the methods that have both. The methods disagree on it if two put it in opposite orders, each by more than any stated margin, and it's otherwise too close to tell if one is within that margin. Signs are counted likewise. A percentage is null where the mean size is within the margin. Agreement between methods doesn't show that they're right.", "quantities": [{"quantity": "the mean weak-field Hall coefficient at 295 K, for equal mean free paths, in 1e-10 m³/C", "methods_and_checks": ["Plane-wave PAW DFT, on perfect crystals at zero pressure, some of which may really be disordered, or stable only at another pressure or temperature. The main method is r²SCAN. Every method takes the main one's 0 K lattice. The transport is semiclassical, and the scattering isn't calculated: all states are assumed to have equal paths. The mean is a third of the Hall tensor's trace, and is negative for electrons. Our Hall coefficients missed their lab check, which was fixed beforehand for equal paths. In 15 nonmagnetic compounds at room temperature, two of them silicides and none an aluminide, the main method's differed from the measured ones by a median 59%, with one sign wrong, and 5 of 14 elements' signs were wrong too. For equal times the compounds' differed by 57%, with no sign wrong. With the phonons' own scattering they differed by 39%, with no sign wrong, in the 14 that gave a value. Most of the measurements are of films or were read off figures, and three doubtful ones were left out. Other studies of three of our worst misses, which we looked for only afterwards, differ from those used by up to tenfold and lie nearer to ours, so these figures may overstate our errors up to twofold."], "members": [{"member": "YCuP2 (P4/nmm)", "note": "The mean Hall coefficient's sign depends on the scattering: r²SCAN's for equal paths is the opposite of that for equal times, and so may be wrong. In r²SCAN its ρλ differs 23-fold between directions, so a polycrystal's Hall coefficient can lie far from this mean. In r²SCAN, LAK, HSE06 and r²SCAN with spin–orbit coupling it conducts so poorly in some direction that the Hall components with the current or the Hall voltage along it, and so their mean, may be numerically unsure.", "r²SCAN": 1.5, "PBEsol": 0.563, "LAK": 1.55, "HSE06": 1.48, "r²SCAN with spin–orbit coupling": 1.54}, {"member": "YCuAs2 (P4/nmm)", "note": "The mean Hall coefficient's sign depends on the scattering: r²SCAN's for equal paths is the opposite of that for equal times, and so may be wrong. In r²SCAN its bands' parts of the mean Hall coefficient for equal paths nearly cancel, so unequal scattering could change even its sign. In r²SCAN its ρλ differs 22-fold between directions, so a polycrystal's Hall coefficient can lie far from this mean. In r²SCAN, LAK, HSE06 and r²SCAN with spin–orbit coupling it conducts so poorly in some direction that the Hall components with the current or the Hall voltage along it, and so their mean, may be numerically unsure.", "r²SCAN": 0.933, "PBEsol": 1.63, "LAK": 1.04, "HSE06": 0.404, "r²SCAN with spin–orbit coupling": 0.882}, {"member": "YCuSb2 (P4/nmm)", "note": "The mean Hall coefficient's sign depends on the scattering: r²SCAN's for equal paths is the opposite of that for equal times, and so may be wrong. In r²SCAN its bands' parts of the mean Hall coefficient for equal paths nearly cancel, so unequal scattering could change even its sign. In r²SCAN its ρλ differs 3.9-fold between directions, so a polycrystal's Hall coefficient can lie far from this mean.", "r²SCAN": 2.24, "PBEsol": 2.16, "LAK": 2.48, "HSE06": 1.91, "r²SCAN with spin–orbit coupling": -0.318}], "agreement": {"margin": 0.05, "all methods": {"on_each_member's_sign": {"agree": 2, "disagree": 1}, "on_each_pair's_order": {"agree": 0, "disagree": 3}}, "PBEsol against r²SCAN": {"on_each_member's_sign": {"agree": 3, "disagree": 0}, "on_each_pair's_order": {"agree": 2, "disagree": 1}, "mean_difference": -0.107, "mean_absolute_difference_as_percent_of_the_mean_size": 36.7, "mean_absolute_difference_in_changes_between_members_as_percent_of_their_mean_size": 125.0}, "LAK against r²SCAN": {"on_each_member's_sign": {"agree": 3, "disagree": 0}, "on_each_pair's_order": {"agree": 3, "disagree": 0}, "mean_difference": 0.132, "mean_absolute_difference_as_percent_of_the_mean_size": 8.5, "mean_absolute_difference_in_changes_between_members_as_percent_of_their_mean_size": 14.5}, "HSE06 against r²SCAN": {"on_each_member's_sign": {"agree": 3, "disagree": 0}, "on_each_pair's_order": {"agree": 3, "disagree": 0}, "mean_difference": -0.293, "mean_absolute_difference_as_percent_of_the_mean_size": 18.8, "mean_absolute_difference_in_changes_between_members_as_percent_of_their_mean_size": 38.9}, "r²SCAN with spin–orbit coupling against r²SCAN": {"on_each_member's_sign": {"agree": 2, "disagree": 1}, "on_each_pair's_order": {"agree": 1, "disagree": 2}, "mean_difference": -0.856, "mean_absolute_difference_as_percent_of_the_mean_size": 56.7, "mean_absolute_difference_in_changes_between_members_as_percent_of_their_mean_size": 198.8}}}, {"quantity": "the mean weak-field Hall coefficient at 295 K, for equal relaxation times, in 1e-10 m³/C", "methods_and_checks": ["Plane-wave PAW DFT, on perfect crystals at zero pressure, some of which may really be disordered, or stable only at another pressure or temperature. The main method is r²SCAN. Every method takes the main one's 0 K lattice. The transport is semiclassical, and the scattering isn't calculated: all states are assumed to have equal times. The mean is a third of the Hall tensor's trace, and is negative for electrons. Our Hall coefficients missed their lab check, which was fixed beforehand for equal paths. In 15 nonmagnetic compounds at room temperature, two of them silicides and none an aluminide, the main method's differed from the measured ones by a median 59%, with one sign wrong, and 5 of 14 elements' signs were wrong too. For equal times the compounds' differed by 57%, with no sign wrong. With the phonons' own scattering they differed by 39%, with no sign wrong, in the 14 that gave a value. Most of the measurements are of films or were read off figures, and three doubtful ones were left out. Other studies of three of our worst misses, which we looked for only afterwards, differ from those used by up to tenfold and lie nearer to ours, so these figures may overstate our errors up to twofold."], "members": [{"member": "YCuP2 (P4/nmm)", "note": "The mean Hall coefficient's sign depends on the scattering: r²SCAN's for equal paths is the opposite of that for equal times, and so may be wrong. In r²SCAN its ρλ differs 23-fold between directions, so a polycrystal's Hall coefficient can lie far from this mean. In r²SCAN, LAK, HSE06 and r²SCAN with spin–orbit coupling it conducts so poorly in some direction that the Hall components with the current or the Hall voltage along it, and so their mean, may be numerically unsure.", "r²SCAN": -3.69, "PBEsol": -3.14, "LAK": -3.99, "HSE06": -3.59, "r²SCAN with spin–orbit coupling": -3.68}, {"member": "YCuAs2 (P4/nmm)", "note": "The mean Hall coefficient's sign depends on the scattering: r²SCAN's for equal paths is the opposite of that for equal times, and so may be wrong. In r²SCAN its bands' parts of the mean Hall coefficient for equal paths nearly cancel, so unequal scattering could change even its sign. In r²SCAN its ρλ differs 22-fold between directions, so a polycrystal's Hall coefficient can lie far from this mean. In r²SCAN, LAK, HSE06 and r²SCAN with spin–orbit coupling it conducts so poorly in some direction that the Hall components with the current or the Hall voltage along it, and so their mean, may be numerically unsure.", "r²SCAN": -5.73, "PBEsol": -5.77, "LAK": -5.34, "HSE06": -5.93, "r²SCAN with spin–orbit coupling": -6.16}, {"member": "YCuSb2 (P4/nmm)", "note": "The mean Hall coefficient's sign depends on the scattering: r²SCAN's for equal paths is the opposite of that for equal times, and so may be wrong. In r²SCAN its bands' parts of the mean Hall coefficient for equal paths nearly cancel, so unequal scattering could change even its sign. In r²SCAN its ρλ differs 3.9-fold between directions, so a polycrystal's Hall coefficient can lie far from this mean.", "r²SCAN": -3.66, "PBEsol": -2.82, "LAK": -2.82, "HSE06": -4.45, "r²SCAN with spin–orbit coupling": -5.94}], "agreement": {"margin": 0.05, "all methods": {"on_each_member's_sign": {"agree": 3, "disagree": 0}, "on_each_pair's_order": {"agree": 2, "disagree": 1}}, "PBEsol against r²SCAN": {"on_each_member's_sign": {"agree": 3, "disagree": 0}, "on_each_pair's_order": {"agree": 2, "disagree": 0, "too_close_to_tell": 1}, "mean_difference": 0.45, "mean_absolute_difference_as_percent_of_the_mean_size": 10.9, "mean_absolute_difference_in_changes_between_members_as_percent_of_their_mean_size": 42.5}, "LAK against r²SCAN": {"on_each_member's_sign": {"agree": 3, "disagree": 0}, "on_each_pair's_order": {"agree": 2, "disagree": 0, "too_close_to_tell": 1}, "mean_difference": 0.31, "mean_absolute_difference_as_percent_of_the_mean_size": 11.7, "mean_absolute_difference_in_changes_between_members_as_percent_of_their_mean_size": 55.1}, "HSE06 against r²SCAN": {"on_each_member's_sign": {"agree": 3, "disagree": 0}, "on_each_pair's_order": {"agree": 2, "disagree": 0, "too_close_to_tell": 1}, "mean_difference": -0.297, "mean_absolute_difference_as_percent_of_the_mean_size": 8.3, "mean_absolute_difference_in_changes_between_members_as_percent_of_their_mean_size": 43.0}, "r²SCAN with spin–orbit coupling against r²SCAN": {"on_each_member's_sign": {"agree": 3, "disagree": 0}, "on_each_pair's_order": {"agree": 2, "disagree": 0, "too_close_to_tell": 1}, "mean_difference": -0.9, "mean_absolute_difference_as_percent_of_the_mean_size": 20.8, "mean_absolute_difference_in_changes_between_members_as_percent_of_their_mean_size": 110.6}}}, {"quantity": "the transverse magnetoresistance at 295 K, in 10 T and for a path of 10 nm, in %", "methods_and_checks": ["Plane-wave PAW DFT, on perfect crystals at zero pressure, some of which may really be disordered, or stable only at another pressure or temperature. The main method is r²SCAN. Every method takes the main one's 0 K lattice. The transport is semiclassical, and the scattering isn't calculated: all states are assumed to have equal paths. It's a mean over three axes at right angles, and has no lab check."], "members": [{"member": "YCuP2 (P4/nmm)", "r²SCAN": 0.77, "PBEsol": 1.1, "LAK": 0.7, "HSE06": 0.77, "r²SCAN with spin–orbit coupling": 1.1}, {"member": "YCuAs2 (P4/nmm)", "r²SCAN": 1.2, "PBEsol": 1.6, "LAK": 1.1, "HSE06": 1.2, "r²SCAN with spin–orbit coupling": 1.3}, {"member": "YCuSb2 (P4/nmm)", "r²SCAN": 2.2, "PBEsol": 2.7, "LAK": 2.3, "HSE06": 2.1, "r²SCAN with spin–orbit coupling": 2.1}], "agreement": {"margin": 0.01, "all methods": {"on_each_member's_sign": {"agree": 3, "disagree": 0}, "on_each_pair's_order": {"agree": 3, "disagree": 0}}, "PBEsol against r²SCAN": {"on_each_member's_sign": {"agree": 3, "disagree": 0}, "on_each_pair's_order": {"agree": 3, "disagree": 0}, "mean_difference": 0.41, "mean_absolute_difference_as_percent_of_the_mean_size": 29.5, "mean_absolute_difference_in_changes_between_members_as_percent_of_their_mean_size": 11.9}, "LAK against r²SCAN": {"on_each_member's_sign": {"agree": 3, "disagree": 0}, "on_each_pair's_order": {"agree": 3, "disagree": 0}, "mean_difference": -0.0233, "mean_absolute_difference_as_percent_of_the_mean_size": 6.5, "mean_absolute_difference_in_changes_between_members_as_percent_of_their_mean_size": 14.0}, "HSE06 against r²SCAN": {"on_each_member's_sign": {"agree": 3, "disagree": 0}, "on_each_pair's_order": {"agree": 3, "disagree": 0}, "mean_difference": -0.0333, "mean_absolute_difference_as_percent_of_the_mean_size": 2.4, "mean_absolute_difference_in_changes_between_members_as_percent_of_their_mean_size": 7.0}, "r²SCAN with spin–orbit coupling against r²SCAN": {"on_each_member's_sign": {"agree": 3, "disagree": 0}, "on_each_pair's_order": {"agree": 3, "disagree": 0}, "mean_difference": 0.11, "mean_absolute_difference_as_percent_of_the_mean_size": 12.7, "mean_absolute_difference_in_changes_between_members_as_percent_of_their_mean_size": 30.1}}}]}